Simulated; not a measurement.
{"formula": "LaCeI5", "space_group": "P2_1/m", "property": "orbital make-up of the electronic states", "method": {"name": "r²SCAN+rVV10, with Löwdin's projections of the states", "program": "our DFT code", "known_error": "In our tests on 61 crystals, our DFT code and VASP agreed within 0.05 eV on a centre and 1 point on a share nine times in ten, but another choice of orbitals often changes a share by 10 to 60% of itself, and typically moves a centre by 0.1 eV, or by 0.3 for an early metal's d and 0.7 for a metal's p."}, "notes": ["Our DFT code projects the states on free atoms' orbitals, made orthogonal by Löwdin's method, and our own script averages over energy, so counts and shares are approximate.", "A shell's centre is the mean energy of the middle 80% of its filled states, over all its element's atoms, and its marks are the means around their 10% and 90% points. Its count includes its share of the bonds, so a formally empty shell has one too.", "The shares of the highest filled and the lowest empty state are means over any states that are degenerate with them. Those within 0.3 eV can differ, since a flatter band nearby can outweigh that state.", "The rest of the states lies in shells that aren't named, such as most elements' outer s, or in no orbital, as between the atoms. Most metals' empty p shells aren't projected on, so their neighbours' counts and shares take in part of that weight.", "The d shells of La and Ce are wide enough to take in part of the neighbours' states, so their weight in the filled states can be too high.", "The f shell of La is empty in the free atom, so its count is mixed in from other states, and its weight in the filled states depends much on the projection.", "These states are calculated without spin–orbit coupling, which would split Ce 4f and I 5p.", "The remaining notes are on the crystal's structure and ground state.", "r²SCAN leaves the 4f electron of trivalent Ce at the Fermi level, which can make an insulator a metal. A partly filled 4f shell has several states in r²SCAN, and a calculation can end in one that is up to 0.1 eV per atom above the lowest.", "Beside the open 4f shell of trivalent Ce, Eu or Yb, the gap in r²SCAN+rVV10 usually opens at the 4f levels, and was 4 to 8 times too narrow in our tests on five oxides.", "r²SCAN+rVV10 can choose the wrong magnetic order, or give one to a crystal that really has none."], "caution": "The crystal's structure or ground state is in some doubt; see the notes after the results.", "structure": {"cell": {"a": 8.665, "b": 4.411, "c": 14.656, "beta": 89.82}, "sites": [["La", "2e", 0.0794, 0.25, 0.1577], ["Ce", "2e", 0.5813, 0.25, 0.6569], ["I", "2e", 0.1633, 0.25, 0.7746], ["I", "2e", 0.1445, 0.25, 0.3778], ["I", "2e", 0.4521, 0.25, 0.1795], ["I", "2e", 0.6533, 0.25, 0.43], ["I", "2e", 0.8047, 0.25, 0.9916]], "relaxed_in": "r²SCAN+rVV10", "starting_structure": "a calculated one from the Alexandria database"}, "values": {"filled_shells": {"La 5d": {"electrons_per_atom": 1.9, "centre_eV": null, "lower_mark_eV": null, "upper_mark_eV": -0.2}, "La 4f": {"electrons_per_atom": 0.2, "centre_eV": -2.7, "lower_mark_eV": -4.2, "upper_mark_eV": -0.1}, "Ce 5d": {"electrons_per_atom": 1.7, "centre_eV": null, "lower_mark_eV": null, "upper_mark_eV": -0.8}, "Ce 4f": {"electrons_per_atom": 1.4, "centre_eV": -0.44, "lower_mark_eV": -1.7, "upper_mark_eV": -0.1}, "I 5p": {"electrons_per_atom": 5.2, "centre_eV": -3.77, "lower_mark_eV": -5.0, "upper_mark_eV": -2.7}}, "shares_within_0.3_eV_of_the_valence_band_top_percent": {"La 5d": 31, "Ce 4f": 31, "Ce 5d": 20, "I 5p": 7, "La 4f": 4, "the rest": 7}, "shares_within_0.3_eV_of_the_conduction_band_bottom_percent": {"Ce 4f": 68, "La 5d": 14, "Ce 5d": 9, "I 5p": 4, "La 4f": 2, "the rest": 3}, "shares_of_the_highest_filled_state_percent": {"Ce 4f": 52, "La 5d": 23, "Ce 5d": 14, "I 5p": 4, "La 4f": 3, "the rest": 4}, "shares_of_the_lowest_empty_state_percent": {"Ce 4f": 89, "Ce 5d": 4, "La 5d": 4, "I 5p": 2, "the rest": 1}, "other_spins_edge_below_the_valence_band_top_eV": 2.16, "other_spins_edge_above_the_conduction_band_bottom_eV": 0.12, "top_and_bottom_have_opposite_spins": false}, "ground_state": {"method": "r²SCAN+rVV10", "program": "our DFT code", "energy_above_hull_meV_per_atom": 0, "magnetic_order": "ferromagnetic", "kind_of_order_is_decided_in_this_method": false}, "notes_on_the_results": {"notes": ["Part of La 5d lies far down, among the s bands, which pull its lower mark down to −10.5 eV, and can pull its centre too, which comes out at −3.81 eV, so neither is given as a value.", "Part of Ce 5d lies far down, among the s bands, which pull its lower mark down to −11.0 eV, and can pull its centre too, which comes out at −4.18 eV, so neither is given as a value.", "Energies are from the valence-band top, and states are counted down to −12 eV, or −17 for La 5d, Ce 5d and I 5p. A shell may have gaps between its marks, so its centre is a mean and needn't be a level. Weight in a distant band can pull a mark far out, and the centre too.", "The remaining notes are on the crystal's structure and ground state.", "The magnetic order is undecided, since the lowest states are too close to rank with confidence.", "A distortion to a lower symmetry shifts atoms by up to 0.02 Å, which is averaged out in the structure that is given."]}, "run_times": {"this_property": ["Our DFT code, r²SCAN+rVV10 single point with density of states (56 atoms, 3×3×3 k-mesh, 96-point k-mesh for the density of states, spin-polarised): 46 min on 32 vCPUs (Intel Xeon)."]}}